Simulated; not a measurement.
{"material": "Pd(111) on Si₂N₂O(110) (sinoite structure)", "family": "metal films on covalent crystals", "design": {"metal": "Pd(111)", "substrate": "Si2N2O(110)"}, "interface": "Pd(111) on Si₂N₂O(110) (sinoite structure)", "metal_structure": "fcc", "model": "A clean film on a clean face, at 0 K. It is strained to a common cell with at least six of its atoms to a layer, and never to a smaller one or a multiple of that, even where the two lattices match, so it usually meets the face at many different sites. The work of adhesion is the work to part them, or twice the metal's surface energy if that is less. The contact angle follows from it by the Young–Dupré equation.", "method": "r²SCAN+rVV10 with PAW at 450 eV, in the DFT code. The learned potential PET-MAD searched for the face's reconstruction and the film's placing, and DFT relaxed the lowest that it found, with the ceramic's lower half held and the film's outer layers rigid. There is no dipole correction. Each material's crystal and surface energy, and an insulator's band edges, were calculated once beforehand, and aren't among this design's timed runs.", "check_against_measurements": {"summary": "This method failed its check. The work of adhesion was compared with published wetting, mostly read at second hand. Nearly all is of liquid drops, whose works were divided by 0.78, the median ratio of the liquids' measured tensions to the calculated surface energies. On 27 pairs, changes were 0.65 J/m² off, where 0.45 was allowed and predicting none gives 0.61, and the values were 0.7 J/m² too high on average, perhaps because the measured faces were oxidised. Changes of metal on one crystal were 0.44 off, against 0.70, and changes of crystal 0.92, against 0.36. The angle was not scored, and the height and the barrier are unchecked. Only six of the listed crystals were compared, and no film of Sb, Bi or a compound.", "properties": {}}, "work_of_adhesion_J_per_m2": 1.95, "work_to_part_J_per_m2": 1.95, "work_to_part_before_sides_relax_J_per_m2": 2.77, "work_to_part_by_PET_MAD_J_per_m2": 1.57, "contact_angle_degrees": 88, "metal_surface_energy_J_per_m2": 1.89, "ceramic_surface_energy_mean_of_both_faces_J_per_m2": 2.17, "first_layer_above_highest_ceramic_atom_angstrom": 1.81, "first_layer_to_nearest_ceramic_atom": {"Pd–N": {"least_angstrom": 2.04, "mean_angstrom": 2.77}, "Pd–Si": {"least_angstrom": 2.26, "mean_angstrom": 2.82}, "Pd–O": {"least_angstrom": 2.49, "mean_angstrom": 3.25}}, "in_the_top_angstrom_of_a_cell_of_the_bare_face": "1 N, 1 Si and 1 O", "area_angstrom2": 101.0, "film_principal_strains": [0.0561, -0.0277], "angle_as_laid_between_film_shortest_in_plane_bond_and_face_shortest_repeat_degrees": 15.1, "k_mesh": [3, 3, 1], "electron_barrier_with_HSE06_edges_eV": 4.5, "ceramic_HSE06_gap_on_its_mesh_eV": 6.68, "barrier_range_over_the_middle_atoms_eV": 0.37, "barrier_definition": "The bulk's HSE06 conduction edge, lined up on the electrostatic potential at the slab's middle atoms, less the slab's r²SCAN+rVV10 Fermi level. The range is the span of those atoms' line-ups. That span is between single sites of a thin, relaxed slab, and isn't the mean's error. In 173 test designs the innermost atoms alone moved the mean by at most about 0.25 eV.", "bulk_HSE06_and_r2SCAN_edges_seconds_on_16_CPUs": 11, "crystals": ["Si₂N₂O is indexed in Cmc21, with a = 8.867 Å, b = 5.481 Å, c = 4.845 Å, as DFT relaxed it. It started from the Crystallography Open Database's entry 2000185, which PET-MAD relaxed first."], "structure_relaxed_by_PET_MAD": {"cell_angstrom": [[9.69, 0.0, 0.0], [0.0, 10.424, 0.0], [0.0, 0.0, 27.467]], "elements": ["N", "N", "N", "N", "Si", "Si", "Si", "Si", "O", "O", "O", "O", "N", "N", "N", "N", "Si", "Si", "Si", "Si", "Si", "Si", "Si", "Si", "N", "N", "N", "N", "O", "O", "O", "O", "Si", "Si", "Si", "Si", "N", "N", "N", "N", "N", "N", "N", "N", "Si", "Si", "Si", "Si", "O", "O", "O", "O", "N", "N", "N", "N", "Si", "Si", "Si", "Si", "Si", "Si", "Si", "Si", "N", "N", "N", "N", "O", "O", "O", "O", "Si", "Si", "Si", "Si", "N", "N", "N", "N", "Pd", "Pd", "Pd", "Pd", "Pd", "Pd", "Pd", "Pd", "Pd", "Pd", "Pd", "Pd", "Pd", "Pd", "Pd", "Pd", "Pd", "Pd", "Pd", "Pd", "Pd", "Pd", "Pd", "Pd", "Pd", "Pd", "Pd", "Pd", "Pd", "Pd", "Pd", "Pd", "Pd", "Pd", "Pd", "Pd", "Pd", "Pd", "Pd", "Pd", "Pd", "Pd", "Pd", "Pd", "Pd", "Pd", "Pd", "Pd", "Pd", "Pd", "Pd", "Pd", "Pd", "Pd", "Pd", "Pd", "Pd", "Pd", "Pd", "Pd"], "positions_angstrom": [[0.734, 3.495, 5.5], [0.734, 8.707, 5.5], [5.579, 3.495, 5.5], [5.579, 8.707, 5.5], [2.236, 3.856, 5.913], [2.236, 9.068, 5.913], [7.081, 3.856, 5.913], [7.081, 9.068, 5.913], [2.818, 0.126, 6.029], [2.818, 5.338, 6.029], [7.663, 0.126, 6.029], [7.663, 5.338, 6.029], [3.185, 2.692, 6.653], [3.185, 7.904, 6.653], [8.03, 2.692, 6.653], [8.03, 7.904, 6.653], [4.88, 2.925, 6.9], [4.88, 8.137, 6.9], [0.035, 2.925, 6.9], [0.035, 8.137, 6.9], [2.43, 1.242, 7.186], [2.43, 6.454, 7.186], [7.275, 1.242, 7.186], [7.275, 6.454, 7.186], [0.75, 1.427, 7.472], [0.75, 6.64, 7.472], [5.595, 1.427, 7.472], [5.595, 6.64, 7.472], [0.222, 4.005, 8.137], [0.222, 9.217, 8.137], [5.067, 4.005, 8.137], [5.067, 9.217, 8.137], [4.843, 0.339, 8.589], [4.843, 5.551, 8.589], [9.688, 0.339, 8.589], [9.688, 5.551, 8.589], [3.167, 0.718, 8.65], [3.167, 5.931, 8.65], [8.012, 0.718, 8.65], [8.012, 5.931, 8.65], [0.736, 0.544, 10.13], [0.762, 5.726, 10.13], [5.589, 0.511, 10.122], [5.61, 5.722, 10.117], [2.414, 0.905, 10.21], [2.432, 6.1, 10.207], [7.256, 0.93, 10.204], [7.273, 6.142, 10.199], [2.708, 2.396, 10.795], [2.672, 7.62, 10.73], [7.498, 2.47, 10.663], [7.442, 7.702, 10.626], [3.203, 5.003, 11.3], [3.146, 10.215, 11.302], [8.051, 5.06, 11.315], [7.99, 10.269, 11.34], [4.818, 10.463, 11.591], [4.873, 5.248, 11.594], [-0.013, 10.461, 11.605], [0.039, 5.243, 11.62], [2.49, 3.561, 11.924], [2.379, 8.763, 11.861], [7.325, 3.58, 11.86], [7.218, 8.782, 11.841], [0.814, 3.81, 12.2], [0.691, 8.986, 12.12], [5.663, 3.852, 12.193], [5.55, 9.044, 12.21], [0.431, 1.173, 12.711], [0.375, 6.398, 12.736], [5.152, 1.234, 12.636], [5.125, 6.452, 12.653], [4.93, 2.717, 13.258], [4.743, 7.919, 13.238], [9.738, 2.68, 13.27], [9.597, 7.895, 13.214], [3.287, 3.157, 13.406], [3.067, 8.263, 13.341], [8.081, 2.942, 13.227], [7.924, 8.101, 13.212], [12.837, 12.208, 15.148], [10.312, 11.482, 15.202], [17.447, 10.878, 15.321], [14.922, 10.164, 15.27], [13.49, 14.978, 15.163], [10.88, 14.229, 15.13], [8.233, 13.686, 15.25], [15.443, 12.94, 15.349], [14.406, 17.829, 15.445], [11.764, 17.103, 15.162], [9.098, 16.381, 15.295], [16.137, 15.746, 15.315], [12.403, 9.409, 15.109], [9.868, 19.143, 15.321], [16.97, 18.556, 15.154], [14.496, 11.666, 17.525], [11.953, 10.921, 17.36], [9.366, 10.281, 17.522], [16.478, 9.556, 17.485], [15.15, 14.476, 17.535], [12.564, 13.723, 17.478], [9.988, 13.037, 17.462], [17.091, 12.367, 17.541], [15.893, 17.243, 17.547], [13.274, 16.481, 17.47], [10.701, 15.825, 17.44], [17.781, 15.129, 17.51], [13.887, 19.355, 17.552], [11.359, 18.582, 17.511], [8.762, 17.918, 17.526], [16.084, 11.127, 19.72], [13.5, 10.432, 19.72], [10.916, 9.737, 19.72], [8.332, 9.042, 19.72], [16.73, 13.907, 19.72], [14.146, 13.212, 19.72], [11.562, 12.517, 19.72], [8.978, 11.822, 19.72], [17.376, 16.687, 19.72], [14.792, 15.992, 19.72], [12.208, 15.297, 19.72], [9.624, 14.602, 19.72], [15.438, 18.772, 19.72], [12.854, 18.077, 19.72], [10.27, 17.382, 19.72], [13.069, 12.054, 21.967], [10.485, 11.359, 21.967], [17.591, 10.664, 21.967], [15.007, 9.969, 21.967], [13.715, 14.834, 21.967], [11.131, 14.139, 21.967], [8.547, 13.444, 21.967], [15.653, 12.749, 21.967], [14.361, 17.613, 21.967], [11.777, 16.918, 21.967], [9.193, 16.224, 21.967], [16.299, 15.528, 21.967], [12.423, 9.274, 21.967], [9.839, 19.003, 21.967], [16.945, 18.308, 21.967]]}, "structure_relaxed_by_DFT": {"cell_angstrom": [[9.69, 0.0, 0.0], [0.0, 10.424, 0.0], [0.0, 0.0, 27.467]], "elements": ["N", "N", "N", "N", "Si", "Si", "Si", "Si", "O", "O", "O", "O", "N", "N", "N", "N", "Si", "Si", "Si", "Si", "Si", "Si", "Si", "Si", "N", "N", "N", "N", "O", "O", "O", "O", "Si", "Si", "Si", "Si", "N", "N", "N", "N", "N", "N", "N", "N", "Si", "Si", "Si", "Si", "O", "O", "O", "O", "N", "N", "N", "N", "Si", "Si", "Si", "Si", "Si", "Si", "Si", "Si", "N", "N", "N", "N", "O", "O", "O", "O", "Si", "Si", "Si", "Si", "N", "N", "N", "N", "Pd", "Pd", "Pd", "Pd", "Pd", "Pd", "Pd", "Pd", "Pd", "Pd", "Pd", "Pd", "Pd", "Pd", "Pd", "Pd", "Pd", "Pd", "Pd", "Pd", "Pd", "Pd", "Pd", "Pd", "Pd", "Pd", "Pd", "Pd", "Pd", "Pd", "Pd", "Pd", "Pd", "Pd", "Pd", "Pd", "Pd", "Pd", "Pd", "Pd", "Pd", "Pd", "Pd", "Pd", "Pd", "Pd", "Pd", "Pd", "Pd", "Pd", "Pd", "Pd", "Pd", "Pd", "Pd", "Pd", "Pd", "Pd", "Pd", "Pd"], "positions_angstrom": [[0.734, 3.495, 5.5], [0.734, 8.707, 5.5], [5.579, 3.495, 5.5], [5.579, 8.707, 5.5], [2.236, 3.856, 5.913], [2.236, 9.068, 5.913], [7.081, 3.856, 5.913], [7.081, 9.068, 5.913], [2.818, 0.126, 6.029], [2.818, 5.338, 6.029], [7.663, 0.126, 6.029], [7.663, 5.338, 6.029], [3.185, 2.692, 6.653], [3.185, 7.904, 6.653], [8.03, 2.692, 6.653], [8.03, 7.904, 6.653], [4.88, 2.925, 6.9], [4.88, 8.137, 6.9], [0.035, 2.925, 6.9], [0.035, 8.137, 6.9], [2.43, 1.242, 7.186], [2.43, 6.454, 7.186], [7.275, 1.242, 7.186], [7.275, 6.454, 7.186], [0.75, 1.427, 7.472], [0.75, 6.64, 7.472], [5.595, 1.427, 7.472], [5.595, 6.64, 7.472], [0.222, 4.005, 8.137], [0.222, 9.217, 8.137], [5.067, 4.005, 8.137], [5.067, 9.217, 8.137], [4.843, 0.339, 8.589], [4.843, 5.551, 8.589], [9.688, 0.339, 8.589], [9.688, 5.551, 8.589], [3.167, 0.718, 8.65], [3.167, 5.931, 8.65], [8.012, 0.718, 8.65], [8.012, 5.931, 8.65], [0.736, 0.554, 10.128], [0.76, 5.741, 10.129], [5.587, 0.527, 10.124], [5.606, 5.736, 10.12], [2.416, 0.922, 10.206], [2.433, 6.12, 10.202], [7.257, 0.944, 10.197], [7.271, 6.154, 10.192], [2.722, 2.414, 10.784], [2.683, 7.639, 10.721], [7.497, 2.487, 10.647], [7.451, 7.717, 10.612], [3.199, 5.03, 11.309], [3.143, 10.234, 11.304], [8.043, 5.075, 11.319], [7.991, 10.286, 11.338], [4.816, 10.48, 11.589], [4.872, 5.272, 11.6], [-0.009, 10.462, 11.596], [0.035, 5.248, 11.608], [2.484, 3.58, 11.906], [2.379, 8.777, 11.854], [7.312, 3.589, 11.847], [7.218, 8.795, 11.825], [0.803, 3.805, 12.165], [0.69, 8.982, 12.104], [5.651, 3.857, 12.186], [5.552, 9.053, 12.189], [0.435, 1.171, 12.704], [0.378, 6.391, 12.732], [5.145, 1.235, 12.655], [5.15, 6.464, 12.669], [4.911, 2.73, 13.253], [4.758, 7.941, 13.245], [9.74, 2.681, 13.25], [9.607, 7.891, 13.211], [3.27, 3.172, 13.397], [3.081, 8.281, 13.333], [8.08, 2.948, 13.211], [7.936, 8.12, 13.196], [12.824, 12.234, 15.12], [10.282, 11.524, 15.188], [17.424, 10.891, 15.278], [14.911, 10.14, 15.214], [13.474, 15.005, 15.128], [10.868, 14.259, 15.1], [8.233, 13.707, 15.223], [15.453, 12.927, 15.329], [14.349, 17.787, 15.435], [11.721, 17.136, 15.118], [9.069, 16.417, 15.266], [16.13, 15.747, 15.247], [12.378, 9.452, 15.056], [9.827, 19.174, 15.318], [16.916, 18.538, 15.106], [14.494, 11.647, 17.466], [11.946, 10.922, 17.327], [9.351, 10.287, 17.478], [16.471, 9.547, 17.432], [15.147, 14.484, 17.471], [12.57, 13.72, 17.43], [9.993, 13.041, 17.421], [17.094, 12.366, 17.484], [15.894, 17.237, 17.483], [13.249, 16.472, 17.441], [10.686, 15.822, 17.401], [17.769, 15.13, 17.461], [13.879, 19.353, 17.494], [11.356, 18.581, 17.45], [8.754, 17.914, 17.482], [16.094, 11.098, 19.654], [13.51, 10.404, 19.654], [10.926, 9.709, 19.654], [8.342, 9.014, 19.654], [16.74, 13.878, 19.654], [14.156, 13.183, 19.654], [11.572, 12.488, 19.654], [8.988, 11.793, 19.654], [17.386, 16.658, 19.654], [14.802, 15.963, 19.654], [12.218, 15.268, 19.654], [9.634, 14.573, 19.654], [15.448, 18.743, 19.654], [12.864, 18.048, 19.654], [10.28, 17.353, 19.654], [13.08, 12.025, 21.901], [10.496, 11.33, 21.901], [17.602, 10.635, 21.901], [15.018, 9.94, 21.901], [13.726, 14.805, 21.901], [11.142, 14.11, 21.901], [8.558, 13.415, 21.901], [15.664, 12.72, 21.901], [14.372, 17.585, 21.901], [11.788, 16.89, 21.901], [9.204, 16.195, 21.901], [16.31, 15.5, 21.901], [12.434, 9.245, 21.901], [9.85, 18.975, 21.901], [16.956, 18.28, 21.901]]}, "run_times": ["search of a film's placings with PET-MAD (140 atoms): 115 s on 16 vCPUs (AMD EPYC).", "r²SCAN+rVV10 relaxation of a slab, 5 runs (60 to 140 atoms): 49 to 405 s each on 16 vCPUs (AMD EPYC, Intel Xeon).", "r²SCAN+rVV10 levels of a slab (140 atoms): 138 s on 16 vCPUs (AMD EPYC)."]}